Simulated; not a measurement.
{"formula": "Ca2PdPt", "space_group": "Fm-3m", "property": "relaxed structure and formation energy", "method": {"name": "r²SCAN", "program": "our DFT code", "known_error": "On alloys and other crystals with few anions or none in our tests, it missed measured formation enthalpies by 0.05 eV per atom and volumes by 1.5% on average. Its competing phases and elements may have used any of our builds. Put on one zero, their energies agreed within 0.13 meV per atom in nine of ten, but about one magnetic run in fifty ended in another state."}, "notes": ["A learned potential took the relaxation's first steps, and DFT finished it. No distortion of lower symmetry was looked for, except any that an order of spins or orbitals brings, so the crystal may be unstable against one.", "The values with spin–orbit coupling rest on a further run, with no atom moved. All the others leave it out. In our tests on six compounds, our DFT code and VASP differed by 0.01 eV per atom on average in the coupling's effect on the formation energy.", "The hull is built from a list of measured and predicted phases of these elements, in the same method. Most of those were relaxed by a learned potential and then loosely by DFT, which in a few left the potential's cell as it was.", "In our tests the cohesive energies of 22 transition metals missed by 0.4 eV per atom on average, and a compound carries its elements' errors in proportion.", "The states at the Fermi level are averaged over about 0.1 eV.", "The formation energy is relative to fcc Ca, fcc Pd (ferromagnetic in r²SCAN, unlike the real metal; the moments lower that metal by about 10 meV per Pd atom) and fcc Pt.", "Our list of phases has no other structure of this formula, so none was compared.", "The relaxed crystal is itself among the listed phases, one from the Materials Project."], "values": {"formation_energy_eV_per_atom": -0.819, "energy_above_hull_meV_per_atom": 18, "cohesive_energy_eV_per_atom": 4.31, "band_gap_eV": 0.0, "states_at_fermi_level_per_eV_per_atom": 0.21, "unenhanced_sommerfeld_coefficient_mJ_per_K2_per_mol_of_atoms": 0.5, "density_g_per_cm3": 7.54, "volume_Å3_per_atom": 21.01, "magnetic_order": "none", "formation_energy_with_spin_orbit_eV_per_atom": -0.785, "band_gap_with_spin_orbit_eV": 0.0, "states_at_fermi_level_with_spin_orbit_per_eV_per_atom": 0.21, "dimensions_of_bonding": 3, "is_polar": false, "nearest_neighbours_Å": {"Ca–Pd": 3.01, "Ca–Pt": 3.01}, "neighbours": {"Ca": "4 Pt at 3.01 Å, 4 Pd at 3.01 Å and 6 Ca at 3.48 Å", "Pd": "8 Ca at 3.01 Å and 6 Pt at 3.48 Å", "Pt": "8 Ca at 3.01 Å and 6 Pd at 3.48 Å"}, "lowest_mixture_of_other_formulas": [{"formula": "Ca3Pt2", "space_group": "R-3", "share_of_atoms": 0.625, "formation_energy_eV_per_atom": -0.911, "structure_is_from": "the Materials Project"}, {"formula": "CaPd2", "space_group": "Fd-3m", "share_of_atoms": 0.375, "formation_energy_eV_per_atom": -0.716, "structure_is_from": "the Materials Project"}], "energy_above_that_mixture_meV_per_atom": 18}, "structure": {"cell": {"a": 6.953}, "sites": [["Ca", "8c", 0.25, 0.25, 0.25], ["Pd", "4a", 0, 0, 0], ["Pt", "4b", 0.5, 0.5, 0.5]], "relaxed_in": "r²SCAN", "before_relaxation": {"source": "a calculated one from the Alexandria database", "space_group": "Fm-3m", "cell": {"a": 7.004}, "sites": [["Ca", "8c", 0.25, 0.25, 0.25], ["Pd", "4a", 0, 0, 0], ["Pt", "4b", 0.5, 0.5, 0.5]]}}, "notes_on_the_results": {"notes": ["No lower state came from starting with parallel spins.", "Its electrons could fill whole bands, but these overlap the next by at least 0.79 eV."]}, "run_times": {"relaxation_and_ground_state": ["The learned potential PET-MAD, first guess at the structure, which DFT may not use (4 atoms): 10 s on 4 vCPUs (AMD EPYC).", "Our DFT code, r²SCAN single point, 4 runs (4 atoms): from 3 s (7×7×7 k-mesh, light settings) to 5 s (7×7×7 k-mesh, spin-polarised, light settings) on 4 vCPUs (AMD EPYC), summing to 18 s.", "Our DFT code, r²SCAN relaxation, 2 runs (4 atoms, 4 steps): 5 s (432 k-points) and 8 s (14×14×14 k-mesh) on 4 vCPUs (AMD EPYC).", "Our DFT code, r²SCAN single point with band energies (4 atoms, 8×8×8 k-mesh, bands at 108 k-points): 8 s on 4 vCPUs (AMD EPYC).", "Our DFT code, r²SCAN single point with density of states (4 atoms, 12×12×12 k-mesh): 6 s on 4 vCPUs (AMD EPYC).", "Our DFT code, r²SCAN+SOC single point with density of states (4 atoms, 12×12×12 k-mesh): 10 s on 16 vCPUs (AMD EPYC).", "Together these used 6.3 vCPU-minutes."]}}